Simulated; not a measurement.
{"formula": "La3CrIn3Ge2", "space_group": "P-62m", "property": "plasma frequency and Fermi velocity", "method": {"name": "r²SCAN", "program": "The DFT code and BoltzTraP2 26.3.1", "known_error": "In our tests on 28 metals, its plasma frequencies missed the measured ones by 13% in the median and were mostly too high, most of all in the magnets Fe and FeSn, at 1.7 and 2.6 times the measured."}, "notes": ["BoltzTraP2 interpolated the bands from 114 irreducible k-points. The sums over the Fermi surface are at 300 K, without spin–orbit coupling. The plasma frequency is Drude's, unscreened. All electrons are taken to have one mean free path λ, which isn't calculated. Correlations that make electrons heavier are left out.", "These are the figures of the magnetic order that is given, and can change much with that order.", "The remaining notes are on the crystal's structure and ground state.", "r²SCAN puts the magnetic metals Cr, Fe and Co too low in energy beside many of their compounds, so one that has been made can seem unstable, most of all where that element is among its competing phases.", "r²SCAN can give a metal moments that are too large, or that the real one lacks, and can choose the wrong order."], "values": {"plasma_frequency_eV": 2.04, "rms_fermi_velocity_1e5_m_per_s": 3.51, "resistivity_times_mean_free_path_1e-16_ohm_m2": 44.0, "lowest_plasma_frequency_eV": 1.77, "highest_plasma_frequency_eV": 2.48, "resistivity_times_mean_free_path_along_best_axis_1e-16_ohm_m2": 30.0, "resistivity_times_mean_free_path_along_worst_axis_1e-16_ohm_m2": 57.3}, "structure": {"cell": {"a": 7.613, "c": 4.532}, "sites": [["La", "3f", 0.4086, 0, 0], ["Cr", "1a", 0, 0, 0], ["In", "3g", 0.7575, 0, 0.5], ["Ge", "2d", "1/3", "2/3", 0.5]], "relaxed_in": "r²SCAN", "starting_structure": "a calculated one from the Alexandria database"}, "ground_state": {"method": "r²SCAN", "program": "dft", "energy_above_hull_meV_per_atom": 23, "magnetic_order": "antiferromagnetic"}, "notes_on_the_results": {"notes": ["The plasma frequency is 1.77 eV in the ab plane and 2.48 along c, with a root mean square of 2.04. On their own k-mesh, these sums have 0.33 states per eV and atom at the Fermi level.", "The resistivity times λ is 57.3 × 10⁻¹⁶ Ω m² in the ab plane and 30.0 along c, with a harmonic mean of 44.0."]}, "run_times": {"this_property": ["r²SCAN single point with band energies, 5 runs (18 atoms, 294 k-points, spin-polarised): from 47 s (bands at 21 k-points) to 3.6 min (bands at 320 k-points) on 16 vCPUs (AMD EPYC), summing to 11 min.", "BoltzTraP2, band interpolation and Boltzmann transport, 3 runs (18 atoms, 18 bands): from 2 s (21 irreducible k-points) to 3 s (60 irreducible k-points) on 4 vCPUs (Intel Xeon), summing to 7 s.", "Together these used 2.8 vCPU-hours."]}}